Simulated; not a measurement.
{"formula": "Sm9Sb5O5", "space_group": "P4/n", "property": "electric field gradients and quadrupole couplings", "method": {"name": "r²SCAN", "program": "our DFT code", "known_error": "In our tests on 74 crystals, 83 quadrupole couplings of various elements lay typically 10% from the measured ones, and within 25% four times in five, though small ones can be far off."}, "notes": ["Spin–orbit coupling is left out, which can move the gradients at and beside Sb. In our tests it moved some heavy elements' by next to nothing, and Bi's in Bi₂Se₃ by over half.", "In our tests on five metals of lanthanides with 4f in the core, each relaxed in both codes, our DFT code's and VASP's gradients at atoms other than the lanthanide and Pt differed by up to a quarter, and small ones and their asymmetries by more.", "The remaining notes are on the crystal's structure and ground state.", "Sm is calculated as trivalent, with its 4f electrons held in the core, so their moment and levels are left out. Its PAW file is pslibrary's, regenerated with an added f projector that was set by agreement with VASP.", "The ground state's values with spin–orbit coupling are our DFT code's without it, plus the changes that VASP finds in r²SCAN, since our DFT code can't add it with our PAW files that hold 4f electrons in the core."], "caution": "Some of these results are doubtful; see the notes after them.", "structure": {"origin_choice": 2, "cell": {"a": 10.069, "c": 9.069}, "sites": [["Sm", "2c", 0.25, 0.25, 0.1701], ["Sm", "8g", 0.0238, 0.1679, 0.5013], ["Sm", "8g", 0.0454, 0.6464, 0.1572], ["Sb", "2c", 0.25, 0.25, 0.8168], ["Sb", "8g", 0.0537, 0.6536, 0.8007], ["O", "2c", 0.25, 0.25, 0.4339], ["O", "8g", 0.0248, 0.6295, 0.4116]], "relaxed_in": "r²SCAN", "starting_structure": "a measured one from the Crystallography Open Database"}, "values": {"sites": null}, "ground_state": {"method": "r²SCAN", "program": "our DFT code", "energy_above_hull_meV_per_atom": 0, "magnetic_order_without_4f_moments": "none"}, "notes_on_the_results": {"notes": ["The gradients are for atoms at rest. Vzz is the tensor's principal value of largest size, in 10²¹ V/m², and η its asymmetry. C_Q is the size of eQVzz/h, for ¹²¹Sb, which has spin 5/2 and Q = −543 mb (Stone, IAEA, INDC(NDS)-0833, 2021). A site's number counts its element's sites in the structure's order. None is given as a value, since a gradient at Sb didn't settle.", "The gradient at Sb1 didn't settle, since its Vzz of about −0.62 changes by 0.21 on a coarser mesh of k-points.", "At Sb2, Vzz = +2.77 towards a neighbouring Sm and η = 0.15, so ¹²¹Sb has C_Q = 36.3 MHz and its highest NQR line at 10.9 MHz. A coarser mesh of k-points changes it by 8%.", "By Löwdin's projections, Sb2's p orbital along the axis of Vzz holds 1.32 electrons, and the two across it 1.35 each on average. These counts move charge from anions to cations, so they compare only between sites with like neighbours, and to about 0.03 electron. In our tests an imbalance of under 0.2 electron followed the gradient poorly.", "Vzz at other sites: Sm1 −12.4, Sm2 −25.5, Sm3 −12.4, O1 −2.39, O2 +1.19. Vzz at Sm is unsure, since the 4f electrons are frozen as a round shell, which leaves out their own gradient.", "At another element's site that isn't called unsure, a coarser mesh of k-points may change the gradient by up to a quarter, or by 0.04 × 10²¹ V/m² where it is small."]}, "run_times": {"this_property": ["Our DFT code, r²SCAN single point with electric field gradients, 2 runs (38 atoms): 29 s (54 k-points) and 44 s (108 k-points) on 16 vCPUs (AMD EPYC).", "Our DFT code, r²SCAN single point (38 atoms, 96 k-points): 60 s on 16 vCPUs (AMD EPYC).", "Together these used 35 vCPU-minutes."]}}